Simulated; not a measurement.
{"formula": "Y4Ni2SnGe4", "space_group": "C2/m", "property": "plasma frequency and Fermi velocity", "method": {"name": "r²SCAN", "program": "Our DFT code and BoltzTraP2 26.3.1", "known_error": "In our tests on 28 metals, its plasma frequencies missed the measured ones by 13% in the median and were mostly too high, most of all in the magnets Fe and FeSn, at 1.7 and 2.6 times the measured."}, "notes": ["BoltzTraP2 interpolated the bands from 2119 irreducible k-points. The sums over the Fermi surface are at 300 K, without spin–orbit coupling. The plasma frequency is Drude's, unscreened. All electrons are taken to have one mean free path λ, which isn't calculated. Correlations that make electrons heavier are left out."], "values": {"plasma_frequency_eV": 2.3, "rms_fermi_velocity_1e5_m_per_s": 3.1, "resistivity_times_mean_free_path_1e-16_ohm_m2": 31.4, "lowest_plasma_frequency_eV": 1.93, "highest_plasma_frequency_eV": 2.61, "resistivity_times_mean_free_path_along_best_axis_1e-16_ohm_m2": 25.0, "resistivity_times_mean_free_path_along_worst_axis_1e-16_ohm_m2": 43.8}, "structure": {"cell": {"a": 15.47, "b": 4.246, "c": 7.054, "beta": 108.85}, "sites": [["Y", "4i", 0.3457, 0, 0.0611], ["Y", "4i", 0.4092, 0, 0.6138], ["Ni", "4i", 0.2167, 0, 0.6422], ["Sn", "2a", 0, 0, 0], ["Ge", "4i", 0.0665, 0, 0.658], ["Ge", "4i", 0.2083, 0, 0.2781]], "relaxed_in": "r²SCAN", "starting_structure": "a calculated one, made by putting other elements into a structure from the Materials Project or the Crystallography Open Database and relaxing it with the learned potential PET-OMat"}, "ground_state": {"method": "r²SCAN", "program": "our DFT code", "energy_above_hull_meV_per_atom": 0, "magnetic_order": "none"}, "repeats": [{"of": "a sum over the Fermi surface", "report": ["Fermi surface at 300 K, on the structure that our DFT code relaxed, by BoltzTraP2 on VASP's bands in r²SCAN without spin–orbit coupling.", "The plasma frequency is 2.62 eV at 4° from the normal to the ab plane, 2.34 along b and 1.93 at 4° from a, with a root mean square of 2.32. The root-mean-square velocity is 3.12 × 10⁵ m/s. On its own k-mesh and at 300 K, this sum has 0.42 states per eV and atom at the Fermi level.", "With one mean free path for all electrons, the resistivity times that path is 24.9 × 10⁻¹⁶ Ω m² at 4° from the normal to the ab plane, 30.2 along b and 43.7 at 4° from a, with a harmonic mean of 31.2.", "Each run chooses its own uniform k-mesh, which here has 8,208 points, so part of any difference from another run may be the mesh's."], "run_times": {"this_calculation": ["BoltzTraP2, band interpolation and Boltzmann transport, 4 runs (11 atoms, 5 bands): from 2 s (282 irreducible k-points) to 23 s (2,119 irreducible k-points) on 4 vCPUs (AMD EPYC), summing to 32 s."]}}], "notes_on_the_results": {"notes": ["The plasma frequency is 2.61 eV at 4° from the normal to the ab plane, 2.32 along b and 1.93 at 4° from a, with a root mean square of 2.30. On their own k-mesh, these sums have 0.42 states per eV and atom at the Fermi level.", "The resistivity times λ is 25.0 × 10⁻¹⁶ Ω m² at 5° from the normal to the ab plane, 30.4 along b and 43.8 at 5° from a, with a harmonic mean of 31.4."]}, "run_times": {"this_property": ["Our DFT code, r²SCAN single point with band energies, 8 runs (11 atoms, 225 k-points): from 14 s (bands at 112 k-points) to 37 s (bands at 1,059 k-points) on 16 vCPUs (AMD EPYC), summing to 3.4 min.", "BoltzTraP2, band interpolation and Boltzmann transport, 4 runs (11 atoms, 5 bands): from 2 s (112 irreducible k-points) to 23 s (2,119 irreducible k-points) on 4 vCPUs (AMD EPYC), summing to 31 s.", "Together these used 56 vCPU-minutes."]}}